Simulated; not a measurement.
{"formula": "V4Mn3Ga", "space_group": "Pmmm", "property": "magnetic ordering temperature, exchange couplings and magnons", "method": {"name": "r²SCAN linear response, with a classical Monte Carlo", "program": "The DFT code and UppASD 6.0.2"}, "notes": ["The spins are turned slightly, with all the electrons free to relax, and the energy is mapped on E = −Σ J e·e over pairs of unit vectors, so a positive J favours parallel spins.", "The Curie–Weiss temperature is much rougher than an ordering temperature, and can have the wrong sign where couplings compete.", "A coupling's neighbours are the number of such pairs that an atom of its first site has, on average.", "An element's sites are numbered as they come in the structure.", "The remaining notes are on the crystal's structure and ground state.", "r²SCAN can give a metal moments that are too large, or that the real one lacks, and can choose the wrong order.", "r²SCAN's large moments on V made several metals' volumes over 5% too large in our tests."], "caution": "Some of these results are doubtful; see the notes after them.", "values": {"curie_temperature_K": 2360, "mean_field_temperature_K": 3310, "curie_weiss_temperature_K": -5410, "model_keeps_the_order": true, "magnon_bandwidth_meV": 762, "spin_wave_stiffness_meV_Å2": 12700, "exchange_stiffness_pJ_per_m": 49, "mean_spins_with_what_they_induce_μB": {"V1": 2.47, "V2": 2.13, "V3": 2.31, "Mn1": 2.63, "Mn2": 2.77}, "chief_couplings": [{"pair": "V3–Mn1", "distance_Å": 2.57, "neighbours": 2, "spins": "opposed", "J_meV": -163.7}, {"pair": "V2–Mn2", "distance_Å": 2.61, "neighbours": 4, "spins": "opposed", "J_meV": -125.3}, {"pair": "V1–Mn2", "distance_Å": 2.61, "neighbours": 4, "spins": "opposed", "J_meV": -146.9}, {"pair": "V1–Mn1", "distance_Å": 2.61, "neighbours": 4, "spins": "opposed", "J_meV": -144.6}, {"pair": "V3–Mn2", "distance_Å": 2.61, "neighbours": 4, "spins": "opposed", "J_meV": -130.9}, {"pair": "V1–V3", "distance_Å": 2.97, "neighbours": 4, "spins": "parallel", "J_meV": -67.5}]}, "structure": {"cell": {"a": 3.042, "b": 4.253, "c": 8.48}, "sites": [["V", "1a", 0, 0, 0], ["V", "1c", 0, 0, 0.5], ["V", "2r", 0, 0.5, 0.2438], ["Mn", "1f", 0.5, 0.5, 0], ["Mn", "2s", 0.5, 0, 0.2502], ["Ga", "1h", 0.5, 0.5, 0.5]], "relaxed_in": "r²SCAN", "starting_structure": "a calculated one from the Alexandria database"}, "ground_state": {"method": "r²SCAN", "program": "dft", "energy_above_hull_meV_per_atom": 60, "magnetic_order": "ferrimagnetic"}, "notes_on_the_results": {"notes": ["Its ordering temperature is far above any that has been measured, so it is probably much too high.", "In this calculation it is a metal. The moment on Ga (0.16 μB) counts as induced, and not as a spin. Induced moments are by Hirshfeld's partitioning.", "All of one atom's couplings add up to: V1 +866, V2 +540, V3 +717, Mn1 +1050, Mn2 +966 meV. In such a sum each counts as positive where it favours this order. The model fades them out between 12 and 24 Å, and each sum is of the faded ones, though the chief couplings are given whole. In the model, parallel spins lie 1100 meV per spin above this order, with the structure held.", "In the model this order is stable against every small turn, so no spiral, canting or other order lies lower.", "Couplings that oppose this order cancel 32% of those that favour it. The Monte Carlo's figure is sensitive to errors in that share. In a ferrimagnet the Curie–Weiss temperature describes only the susceptibility far above the transition, and says little about the transition itself.", "The magnons are from linear spin-wave theory without anisotropy. Their stiffness is the geometric mean of three principal values that run from 10000 to 15000 meV Å². The higher magnons would be broadened by the electrons' spin flips.", "The response is on a k-mesh of 768 points, with a smearing of 0.1 eV.", "A metal's distant couplings converge slowly. In our test on 142 metals of up to 16 atoms, by the force theorem, a k-mesh 1.5 times as fine, with the couplings faded out by 36 Å, changed the mean-field temperature by a median 1%. It changed those stiffnesses and magnon speeds that we would give as values by a median 3%, and one in ten by over 14%, and it reversed the order's stability against small turns in 9 of the metals."]}, "run_times": {"this_property": ["r²SCAN single point (8 atoms, 140 k-points, spin-polarised, light settings): 7 s on 4 vCPUs (AMD EPYC).", "r²SCAN single point with exchange couplings (8 atoms, 768 k-points, spin-polarised): 13 min on 8 vCPUs (Intel Xeon).", "UppASD, classical Heisenberg Monte Carlo temperature scan with the model's ground state and spin waves (7 spins and 13,036 couplings per cell, supercells of some thousands of spins): 16 min on 4 vCPUs (AMD EPYC).", "Together these used 2.9 vCPU-hours."]}}